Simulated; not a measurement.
{"formula": "ZnWN2", "space_group": "P6_3mc", "property": "relaxed structure and formation energy", "method": {"name": "r²SCAN", "program": "our DFT code", "known_error": "On compounds other than oxides and halides in our tests, it missed measured formation enthalpies by 0.06 eV per atom and volumes by 1.6% on average. Its competing phases and elements may have used one too. Put on one zero, their energies agreed within 0.13 meV per atom in nine of ten, but about one magnetic run in fifty ended in another state."}, "notes": ["A learned potential took the relaxation's first steps, and DFT finished it. No distortion of lower symmetry was looked for, except any that an order of spins or orbitals brings, so the crystal may be unstable against one.", "The values with spin–orbit coupling rest on a further run, with no atom moved. All the others leave it out. In our tests on six compounds, our DFT code and VASP differed by 0.01 eV per atom on average in the coupling's effect on the formation energy.", "The hull is built from a list of measured and predicted phases of these elements, in the same method. Most of those were relaxed by a learned potential and then loosely by DFT, which in a few left the potential's cell as it was.", "In our tests the cohesive energies of 22 transition metals missed by 0.4 eV per atom on average, and a compound carries its elements' errors in proportion.", "A label such as N1 counts that element's sites, in the structure's order.", "The formation energy is relative to hcp Zn, bcc W and N₂ molecules.", "Our list of phases has no other structure of this formula, so none was compared."], "caution": "Some of these results are doubtful; see the notes after them.", "values": {"formation_energy_eV_per_atom": -0.437, "energy_above_hull_meV_per_atom": 12, "cohesive_energy_eV_per_atom": 5.19, "band_gap_eV": 0.0, "states_at_fermi_level_per_eV_per_atom": 0.014, "unenhanced_sommerfeld_coefficient_mJ_per_K2_per_mol_of_atoms": 0.03, "density_g_per_cm3": 10.91, "volume_Å3_per_atom": 10.55, "magnetic_order": "none", "formation_energy_with_spin_orbit_eV_per_atom": -0.419, "band_gap_with_spin_orbit_eV": 0.0, "states_at_fermi_level_with_spin_orbit_per_eV_per_atom": 0.014, "dimensions_of_bonding": 3, "is_polar": true, "nearest_neighbours_Å": {"Zn–N": 1.88, "W–N": 2.08}, "neighbours": {"Zn": "4 N (1 at 1.88 and 3 at 2.13 Å) and 1 W at 2.63 Å [ZnN₄, with angles of 87 and 128°]", "W": "6 N (3 at 2.08 and 3 at 2.15 Å), 1 Zn at 2.63 Å and 6 W at 2.92 Å [WN₆ trigonal prism]", "N1": "3 Zn at 2.13 Å and 3 W at 2.15 Å", "N2": "1 Zn at 1.88 Å and 3 W at 2.08 Å"}, "shortest_distances_of_other_pairs_Å": {"Zn–Zn": 2.92}, "lowest_mixture_of_other_formulas": [{"formula": "W2N3", "space_group": "Cm", "share_of_atoms": 0.5, "formation_energy_eV_per_atom": -0.562, "structure_is_from": "the Materials Project"}, {"formula": "Zn3WN4", "space_group": "Pmn2_1", "share_of_atoms": 0.4, "formation_energy_eV_per_atom": -0.42, "structure_is_from": "the Materials Project"}, {"formula": "Zn", "share_of_atoms": 0.1}], "energy_above_that_mixture_meV_per_atom": 12}, "structure": {"cell": {"a": 2.917, "c": 11.454}, "sites": [["Zn", "2b", "1/3", "2/3", 0], ["W", "2b", "1/3", "2/3", 0.23], ["N", "2b", "1/3", "2/3", 0.6132], ["N", "2b", "1/3", "2/3", 0.8362]], "relaxed_in": "r²SCAN", "before_relaxation": {"source": "a guess, made by putting other elements into another crystal's structure, and relaxing or resizing it with learned potentials", "space_group": "P6_3mc", "cell": {"a": 2.918, "c": 11.431}, "sites": [["Zn", "2b", "1/3", "2/3", 0], ["W", "2b", "1/3", "2/3", 0.23], ["N", "2b", "1/3", "2/3", 0.6141], ["N", "2b", "1/3", "2/3", 0.8369]]}}, "notes_on_the_results": {"notes": ["The states at the Fermi level are averaged over about 0.1 eV. The mesh of k-points doesn't resolve so few, so they and the Sommerfeld coefficient are only rough.", "Through its 4 N, Zn shares a face with 1 W, and corners with 6 Zn (Zn–N–Zn 87°) and 9 W. Through its 6 N, W shares a face with 1 Zn, edges with 6 W, and corners with 9 Zn.", "The relaxed crystal is itself among the listed phases, one built by analogy with a form of ZnMoN₂.", "No lower state came from starting with parallel spins.", "It has no gap, as the valence and conduction bands overlap, by at least 0.03 eV.", "With spin–orbit coupling it has no gap, as the valence and conduction bands overlap by at least 0.06 eV. Without it there is none, as they overlap by at least 0.03 eV. The two overlaps come from different k-points, so a change in them needn't all be the coupling's.", "Its bands, in r²SCAN, touch or overlap only slightly, and that functional can close a real gap."]}, "run_times": {"relaxation_and_ground_state": ["The learned potential PET-MAD, first guess at the structure, which DFT may not use (8 atoms): 16 s on 4 vCPUs (AMD EPYC).", "Our DFT code, r²SCAN single point, 5 runs (8 atoms): from 5 s (432 k-points, light settings) to 9 s (1,445 k-points) on 4 vCPUs (AMD EPYC), summing to 34 s.", "Our DFT code, r²SCAN relaxation (8 atoms, 676 k-points, 6 steps): 11 s on 4 vCPUs (AMD EPYC).", "Our DFT code, r²SCAN single point with band energies, 2 runs (8 atoms, 784 k-points): 8 s (bands at 11 k-points) and 14 s (bands at 217 k-points) on 4 vCPUs (AMD EPYC).", "Our DFT code, r²SCAN single point with band energies (8 atoms, 784 k-points, bands at 627 k-points): 13 s on 16 vCPUs (AMD EPYC).", "Our DFT code, r²SCAN single point with density of states (8 atoms, 300 k-points, 2,400-point k-mesh for the density of states): 9 s on 4 vCPUs (AMD EPYC).", "Our DFT code, r²SCAN+SOC single point with density of states (8 atoms, 300 k-points, 2,400-point k-mesh for the density of states): 18 s on 16 vCPUs (AMD EPYC).", "Our DFT code, r²SCAN+SOC single point with band energies (8 atoms, 300 k-points, bands at 11 k-points): 12 s on 4 vCPUs (AMD EPYC).", "Together these used 15 vCPU-minutes."]}}